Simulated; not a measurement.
{"formula": "NbIrS4", "space_group": "Pmn2_1", "property": "surface energy and band edges", "of": {"face": "(0 1 3)", "terminations": ["S, with S at 0.82 Å, NbS (out of Nb2S) at 1.30 Å, half a plane of S at 1.50 Å, S at 1.87 Å, IrS (out of IrS2) at 2.16 Å, Nb at 2.48 Å, S at 2.73 Å and Ir2S2 at 3.15 Å beneath it as cut", "S, with S (out of IrS2) at 0.73 Å, half a plane of S at 1.38 Å, Nb (out of Nb2S) at 1.67 Å, S at 1.96 Å, IrS at 2.41 Å, NbS at 2.69 Å and S at 3.26 Å beneath it as cut"]}, "method": {"name": "r²SCAN+rVV10 on a slab, with HSE06 for the band edges that are marked so", "program": "dft", "known_error": "In our tests on ten faces, ionisation energies were on average 0.4 eV off in HSE06 and 0.8 in r²SCAN, and up to 1.1 and 1.7 too low (MgO), and seven faces' affinities 0.3 and 0.4 eV off on average, and up to 0.9 and 1.2; the surface energy is untested."}, "notes": ["Layers, chains or molecules can stay where the learned potential left them, with forces under the limit, so the outer atoms' moves are unsure.", "The cut isn't flat, but goes round some atoms.", "The cut breaks 3.2 Nb–S (2.60 to 2.61 Å) bonds per nm², for the two new faces together.", "The slab's two sides differ, so its energy and stress are their means, and any pair of numbers is in the order of the terminations.", "The slab is bare and stoichiometric. A learned potential (PET-OMat) chose its cut and starting positions, from which r²SCAN+rVV10 relaxed it, with its middle held. A reconstruction may have been missed.", "The values leave out spin–orbit coupling."], "caution": "Some of these results are doubtful; see the notes after them.", "structure": {"cell": {"a": 3.474, "b": 11.287, "c": 11.796}, "sites": [["Ir", "2a", 0, 0.0348, 0], ["Ir", "2a", 0, 0.2421, 0.496], ["Nb", "2a", 0, 0.5507, 1.0029], ["Nb", "2a", 0, 0.7575, 0.4954], ["S", "2a", 0, 0.0583, 0.3949], ["S", "2a", 0, 0.1867, 0.8596], ["S", "2a", 0, 0.3487, 0.1102], ["S", "2a", 0, 0.3921, 0.6385], ["S", "2a", 0, 0.5555, 0.3895], ["S", "2a", 0, 0.7003, 0.8656], ["S", "2a", 0, 0.8513, 0.1004], ["S", "2a", 0, 0.9093, 0.6308]], "relaxed_in": "r²SCAN+rVV10", "starting_structure": "a guess, made by putting other elements into another crystal's structure, and relaxing or resizing it with learned potentials", "slab": {"atoms": 120, "thickness_A": 18.6, "surface_cell": {"a": 3.47, "b": 35.86, "gamma": 90.0}}}, "values": {"mean_surface_energy_J_per_m2": 0.34, "ionisation_energy_eV": [5.88, 6.02], "electron_affinity_eV": [5.51, 5.66], "ionisation_energy_hse06_eV": [6.2, 6.34], "electron_affinity_hse06_eV": [5.33, 5.47], "mean_tensile_surface_stress_averaged_over_directions_N_per_m": 0.4, "outer_atoms_move_out_from_slab_middle_A": [{"S": -0.14}, {"S": -0.42}]}, "ground_state": {"method": "r²SCAN+rVV10", "program": "dft", "energy_above_hull_meV_per_atom": 0, "magnetic_order": "none"}, "notes_on_the_results": {"notes": ["Those differ slightly, which adds to the error of any difference between the runs, and can by itself fail a check.", "The band edges in HSE06 rest on its gap for the crystal, of 0.87 eV. In our tests on eight semiconductors of Ru or Ir, HSE06's gaps were 0.3 eV wider than measured on average, and r²SCAN's were the nearer in six.", "The remaining notes are on the crystal's structure and ground state.", "Learned potentials relaxed some other structures of this formula and put them higher, and DFT didn't calculate them, so one may still be lower.", "In r²SCAN+rVV10, a gap as narrow as this crystal's is often half the real one, or less."]}, "run_times": {"this_property": ["The learned potential PET-OMat, first guess at the structure, which DFT may not use (24 atoms): 10 s on 4 vCPUs (Intel Xeon).", "The learned potential PET-OMat, screening and relaxations of candidate slabs, 2 runs (at most 128 atoms): 1.8 min (1 face) and 6.8 min (13 faces) on 16 vCPUs (AMD EPYC).", "r²SCAN+rVV10 single point, 9 runs: from 10 s (24 atoms, 27 k-points, cell with vacuum) to 4.5 min (120 atoms, 9 k-points, cell with vacuum) on 16 vCPUs (AMD EPYC), summing to 10 min.", "r²SCAN+rVV10 single point (24 atoms, 10 k-points, cell with vacuum): 28 s on 4 vCPUs (AMD EPYC).", "r²SCAN+rVV10 relaxation in a fixed cell, 4 runs (cell with vacuum): from 20 s (24 atoms, 14 k-points, 5 steps) to 3.9 min (120 atoms, 7 k-points, 7 steps) on 16 vCPUs (AMD EPYC), summing to 6.6 min.", "r²SCAN+rVV10 single point with band energies, 3 runs: from 11 s (24 atoms, 48 k-points, bands at 1 k-point) to 4.7 min (120 atoms, 9 k-points, bands at 16 k-points, cell with vacuum) on 16 vCPUs (AMD EPYC), summing to 5.8 min.", "r²SCAN+rVV10 single point with band energies (24 atoms, 32 k-points, bands at 1 k-point): 26 s on 4 vCPUs (AMD EPYC).", "HSE06 single point with band energies (24 atoms, 32 k-points, bands at 2 k-points): 74 s on 32 vCPUs (AMD EPYC).", "HSE06 single point (24 atoms, 32 k-points): 2.3 min on 32 vCPUs (AMD EPYC).", "HSE06 single point, 2 runs (cell with vacuum): 43 s (24 atoms, 10 k-points) and 6.5 min (72 atoms, 5 k-points) on 16 vCPUs (AMD EPYC).", "Together these used 12 vCPU-hours.", "These runs were for 2 cuts of its faces together."]}}